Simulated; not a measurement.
{"formula": "CrFe5Ni6", "space_group": "C2/m", "property": "relaxed structure and formation energy", "method": {"name": "r²SCAN", "program": "dft", "known_error": "On magnetic metals in our tests, it missed measured formation enthalpies by 0.08 eV per atom and volumes by 2% on average. Its competing phases and elements may have used any of our builds. Put on one zero, their energies agreed within 0.13 meV per atom in nine of ten, but about one magnetic run in fifty ended in another state."}, "notes": ["A learned potential took the relaxation's first steps, and DFT finished it. No distortion of lower symmetry was looked for, except any that an order of spins or orbitals brings, so the crystal may be unstable against one.", "The hull is built from a list of measured and predicted phases of these elements, in the same method. Most of those were relaxed by a learned potential and then loosely by DFT, which in a few left the potential's cell as it was.", "In our tests the cohesive energies of 22 transition metals missed by 0.4 eV per atom on average, and a compound carries its elements' errors in proportion.", "The states at the Fermi level are averaged over about 0.1 eV.", "A label such as Fe1 counts that element's sites, in the structure's order.", "The formation energy is relative to antiferromagnetic bcc Cr, ferromagnetic bcc Fe and ferromagnetic fcc Ni.", "Our list of phases has no other structure of this formula, so none was compared.", "r²SCAN puts the magnetic metals Cr, Fe and Co too low in energy beside many of their compounds, so one that has been made can seem unstable, most of all where that element is among its competing phases. In our tests, the formation energies of CoSb, Co₂P, Zr₂Co, HfCo₂, FeGe, FeSi and Cr₃Si lay about 0.1 to 0.2 eV per atom above measured ones, but those of Pt's alloys with Cr or Fe (CrPt₃, FePt, FePt₃ and Fe₃Pt) lay about as far below.", "r²SCAN can give a metal moments that are too large, or that the real one lacks, and can choose the wrong order."], "values": {"formation_energy_eV_per_atom": -0.051, "energy_above_hull_meV_per_atom": 49, "cohesive_energy_eV_per_atom": 4.61, "band_gap_eV": 0.0, "states_at_fermi_level_per_eV_per_atom": 0.57, "unenhanced_sommerfeld_coefficient_mJ_per_K2_per_mol_of_atoms": 1.34, "density_g_per_cm3": 8.38, "volume_Å3_per_atom": 11.29, "magnetic_order": "ferrimagnetic", "kind_of_order_is_decided_in_this_method": true, "net_moment_μB_per_formula_unit": 14.91, "dimensions_of_bonding": 3, "is_polar": false, "nearest_neighbours_Å": {"Ni–Ni": 2.5, "Cr–Fe": 2.51, "Fe–Fe": 2.51, "Fe–Ni": 2.51}, "neighbours": {"Cr": "4 Fe (2 at 2.51 and 2 at 2.52 Å) and 8 Ni at 2.52 Å [cuboctahedron]", "Fe1": "2 Fe at 2.51 Å, 8 Ni (4 at 2.51 and 4 at 2.52 Å) and 2 Cr at 2.52 Å [cuboctahedron]", "Fe2": "8 Ni (2 at 2.51, 4 at 2.52 and 2 at 2.53 Å), 1 Cr at 2.51 Å and 3 Fe at 2.52 Å [cuboctahedron]", "Fe3": "4 Fe (1 at 2.51 and 3 at 2.52 Å) and 8 Ni (2 at 2.51 and 6 at 2.52 Å) [cuboctahedron]", "Ni1": "4 Ni (1 at 2.50, 2 at 2.51 and 1 at 2.54 Å), 6 Fe (2 at 2.51, 2 at 2.52 and 2 at 2.53 Å) and 2 Cr at 2.52 Å [cuboctahedron]", "Ni2": "4 Ni (1 at 2.51 and 3 at 2.52 Å), 7 Fe (2 at 2.51 and 5 at 2.52 Å) and 1 Cr at 2.52 Å [cuboctahedron]"}, "lowest_mixture_of_other_formulas": [{"formula": "FeNi", "space_group": "P4/mmm", "share_of_atoms": 0.75, "formation_energy_eV_per_atom": -0.105, "structure_is_from": "the Materials Project"}, {"formula": "FeNi3", "space_group": "Pm-3m", "share_of_atoms": 0.167, "formation_energy_eV_per_atom": -0.13, "structure_is_from": "the Materials Project"}, {"formula": "Cr", "share_of_atoms": 0.083}], "energy_above_that_mixture_meV_per_atom": 49}, "structure": {"cell": {"a": 12.326, "b": 5.037, "c": 4.363, "beta": 90.15}, "sites": [["Cr", "2a", 0, 0, 0], ["Fe", "2b", 0, 0.5, 0], ["Fe", "4i", 0.167, 0, 0.3314], ["Fe", "4i", 0.3331, 0, 0.6687], ["Ni", "4h", 0, 0.2519, 0.5], ["Ni", "8j", 0.1666, 0.2501, 0.8314]], "relaxed_in": "r²SCAN", "before_relaxation": {"source": "a calculated one from the Alexandria database", "space_group": "C2/m", "cell": {"a": 12.334, "b": 5.007, "c": 4.401, "beta": 91.25}, "sites": [["Cr", "2a", 0, 0, 0], ["Fe", "2b", 0, 0.5, 0], ["Fe", "4i", 0.1659, 0, 0.3298], ["Fe", "4i", 0.3327, 0, 0.6673], ["Ni", "4h", 0, 0.2505, 0.5], ["Ni", "8j", 0.1664, 0.2497, 0.8312]]}}, "run_times": {"relaxation_and_ground_state": ["The learned potential PET-OMat, first guess at the structure, which DFT may not use (12 atoms): 9 s on 4 vCPUs (Intel Xeon).", "r²SCAN single point (12 atoms, 75 k-points, spin-polarised): 2.1 min on 16 vCPUs (AMD EPYC).", "r²SCAN relaxation, 3 runs (spin-polarised): from 19 s (12 atoms, 324 k-points, 6 steps) to 96 s (24 atoms, 135 k-points, 7 steps) on 16 vCPUs, summing to 2.4 min.", "r²SCAN single point (12 atoms, 336 k-points, light settings): 32 s on 4 vCPUs (Intel Xeon).", "r²SCAN single point, 48 runs (spin-polarised): from 8 s (12 atoms, 336 k-points, light settings) to 84 s (24 atoms, 192 k-points, light settings) on 16 vCPUs, summing to 24 min.", "r²SCAN single point with band energies, 2 runs (12 atoms, 640 k-points, bands at 209 k-points, spin-polarised): 29 to 47 s each on 16 vCPUs (AMD EPYC).", "Together these used 8.0 vCPU-hours."]}}